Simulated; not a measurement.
{"formula": "ZnMnGeO4", "space_group": "Pnma", "property": "refractive index and optical absorption", "method": {"name": "r²SCAN+U by independent particles, moved to HSE06's gap, without excitons, local fields, phonons or spin–orbit coupling", "program": "dft", "known_error": "We have no test on magnets, and in our tests on 54 other crystals with direct gaps over 1.2 eV, it missed the refractive index measured below the gap by 3% on average."}, "notes": ["In a magnet one shift for all transitions is crude, and those within an ion's own shell, which colour many such crystals, are missing.", "The onsets share the error of HSE06's gap. In our tests on eight chalcogenides of divalent manganese, HSE06 missed the measured gap by 0.3 eV on average, and was about 1 eV too narrow in the one oxide.", "The remaining notes are on the crystal's structure and ground state.", "In our tests on oxides of divalent Mn or Ni, the gap in r²SCAN with a U was mostly too narrow, by up to 1.8 eV.", "r²SCAN+U can choose the wrong magnetic order, or give one to a crystal that really has none."], "values": {"refractive_index_at_long_wavelengths": 1.87, "electronic_permittivity": 3.51, "refractive_index_at_589_nm": 1.91, "refractive_index_at_589_nm_by_polarisation": {"along a": 1.88, "along b": 1.9, "along c": 1.95}, "birefringence_at_long_wavelengths": 0.064, "birefringence_at_589_nm": 0.066, "abbe_number": 30, "onset_of_direct_absorption_at_1_per_μm_eV": 3.44, "onset_above_band_gap_eV": 0.64, "onset_of_direct_absorption_at_10_per_μm_eV": 5.19, "direct_absorption_at_589_nm_per_μm": 0, "efficiency_of_an_ideal_solar_cell_0.5_μm_thick_by_direct_absorption_percent": 2.3}, "structure": {"cell": {"a": 10.696, "b": 6.187, "c": 4.971}, "sites": [["Zn", "4a", 0, 0, 0], ["Mn", "4c", 0.2231, 0.25, 0.489], ["Ge", "4c", 0.4094, 0.25, 0.9307], ["O", "4c", 0.0577, 0.25, 0.7363], ["O", "4c", 0.4115, 0.25, 0.2805], ["O", "8d", 0.1596, 0.5255, 0.2686]], "relaxed_in": "r²SCAN+U (U = 1.7 eV on Mn)", "starting_structure": "a calculated one from the Materials Project"}, "ground_state": {"method": "r²SCAN+U", "program": "dft", "energy_above_hull_meV_per_atom": 23, "magnetic_order": "antiferromagnetic"}, "notes_on_the_results": {"notes": ["Every transition is moved up by 1.01 eV, which makes the least direct gap 2.86 eV, as in HSE06. The band gap in HSE06 is 2.80 eV, and without phonons nothing is absorbed between the two.", "The transition across r²SCAN+U's least direct gap, at Γ, is forbidden or nearly so: its Kane energy 2|p|²/m is under 0.01 eV. The first transition at that point whose mean Kane energy is 1 eV or more lies 2.11 eV higher.", "Direct absorption that is under 1 per μm, but can still matter in a thick piece, begins at the least direct gap of 2.86 eV.", "Some polarisation reaches 1 per μm at 3.19 eV, and at 3.56 eV all of them do, a spread of 0.37 eV. By axis, it is first reached at 3.45 eV along a, 3.19 eV along b and 3.56 eV along c.", "Up to 10 eV, the mean ε₂, smoothed, has a peak of 3.4 at 9.1 eV.", "Sunlight (AM1.5G) offers 3.1 mA/cm² above the band gap of 2.80 eV, of which a film 500 nm thick on a mirror, with no reflection at its front, absorbs 1.0 by direct transitions. With only the radiative loss of a perfect absorber with that gap, a film's efficiency would be 2.3%."]}, "run_times": {"this_property": ["HSE06 single point with band energies (28 atoms, 30 k-points, bands at 2 k-points, spin-polarised): 88 s on 16 vCPUs (AMD EPYC).", "r²SCAN+U single point with independent-particle optics, 2 runs (28 atoms, 120 k-points, spin-polarised): 63 s (1 k-point for the optics, 59 empty bands) and 21 min (95 empty bands) on 16 vCPUs (AMD EPYC).", "Together these used 6.3 vCPU-hours."]}}